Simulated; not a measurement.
{"formula": "Ca2Fe2As2N", "space_group": "C2/m", "property": "band gap and magnetic moments under pressure", "method": {"name": "r²SCAN, from cells of slightly less and more volume with the shape and atoms relaxed, at 0 K", "program": "dft", "known_error": "In our tests of r²SCAN on nine mostly stiff crystals without moments, the gap's dE/d ln V was on average 1.0 eV from the measured one and its dE/dP 7 meV per GPa, though a soft crystal's error per GPa can be many times that, and those tests say nothing of a magnet's slopes."}, "notes": ["The remaining notes are on the crystal's structure and ground state.", "r²SCAN's large moments can open a gap in a chalcogenide or pnictide of Fe, Co or Ni that is really a metal, as FeSe is, though a real gap may also be over twice as wide.", "r²SCAN can choose the wrong magnetic order, or give one to a crystal that really has none."], "caution": "The crystal's structure or ground state is in some doubt; see the notes after the results.", "values": {"gap_slope_with_pressure_meV_per_GPa": -25.5, "gap_slope_with_log_volume_eV": 1.77, "least_direct_gap_slope_with_log_volume_eV": 2.01, "log_moment_slope_with_log_volume": 0.49, "hydrostatic_bulk_modulus_GPa": 69.2}, "structure": {"cell": {"a": 11.124, "b": 3.803, "c": 6.901, "beta": 121.65}, "sites": [["Ca", "4i", 0.4493, 0, 0.7137], ["Fe", "4i", 0.1835, 0, 0.0662], ["As", "4i", 0.1803, 0, 0.7079], ["N", "2a", 0, 0, 0]], "relaxed_in": "r²SCAN", "starting_structure": "a calculated one from the Alexandria database"}, "ground_state": {"method": "r²SCAN", "program": "dft", "energy_above_hull_meV_per_atom": 0, "band_gap_eV": 0.33, "magnetic_order": "antiferromagnetic"}, "notes_on_the_results": {"notes": ["With 1% less and more volume (steps of 0.01 in ln V), and the shape and atoms relaxed, in the same magnetic order, the pressure changes by +0.71 and −0.68 GPa, which is a bulk modulus of 69.2 GPa. Each 1% of volume changes a by 0.29%, b by 0.28% and c by 0.39%, and the angles too.", "The r²SCAN gap changes by −17 meV when squeezed and by +18 meV when stretched, so dE/d ln V is 1.77 eV and dE/dP is −25.5 meV per GPa.", "The least direct gap changes by −20 meV when squeezed and by +21 meV when stretched, so its dE/d ln V is 2.01 eV and its dE/dP is −29.1 meV per GPa.", "The integral of the spin density's size, which is 0.96 μB per atom, changes by −0.50% when squeezed and by +0.48% when stretched, so d ln m/d ln V is 0.49.", "The remaining notes are on the crystal's structure and ground state.", "In its magnetic order, a distortion shifts atoms by up to 0.04 Å, which is averaged out in the structure that is given."]}, "run_times": {"this_property": ["r²SCAN relaxation in a fixed cell, 7 runs (28 atoms, 90 k-points, spin-polarised): from 43 s (1 step) to 75 s (5 steps) on 16 vCPUs (AMD EPYC), summing to 7.2 min.", "r²SCAN single point with band energies, 3 runs (28 atoms, 90 k-points, bands at 44 k-points, spin-polarised): 56 to 68 s each on 16 vCPUs (AMD EPYC), summing to 3.2 min.", "Together these used 2.8 vCPU-hours."]}}